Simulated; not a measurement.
{"formula": "KNa2Sn2Cl7", "space_group": "Imm2", "property": "Bader charges", "method": {"name": "r²SCAN+rVV10, with Bader's analysis of the density", "program": "our DFT code", "known_error": "In our tests on over 100 crystals, our DFT code's and VASP's mean charges of an element differed by 0.01 e in the median, and by about 0.3 e at most, in perchlorates, where our DFT code's match a calculation with all the electrons."}, "notes": ["Sites are numbered by element in the order of the structure's list, and are given only where an element's atoms differ by 0.05 e or more.", "A Bader charge is not an oxidation state: in a salt it's usually smaller, and in an alloy it also counts how the atoms share the space.", "Our own script averages the atoms' charges, and gives any maximum of the density on a bond between two like atoms of a non-metal or metalloid to those atoms.", "The values leave out spin–orbit coupling.", "The remaining notes are on the crystal's structure and ground state.", "The gap of a halide in r²SCAN+rVV10 is typically 25 to 35% too narrow, by our tests.", "With spin–orbit coupling a gap in r²SCAN+rVV10 is usually too narrow, so it needn't be nearer the real one than the gap without."], "values": {"mean_charges_e": {"K": 0.91, "Na": 0.88, "Sn": 1.32, "Cl": -0.76}, "charges_of_unlike_sites_e": {"Cl1": -0.75, "Cl2": -0.75, "Cl3": -0.81, "Cl4": -0.73}, "mean_basin_volumes_Å3": {"K": 23.6, "Na": 9.3, "Sn": 22.4, "Cl": 34.7}}, "structure": {"cell": {"a": 5.569, "b": 22.147, "c": 5.706}, "sites": [["K", "2a", 0, 0, 0], ["Na", "4d", 0, 0.2511, 0.3326], ["Sn", "4d", 0, 0.3765, 0.8496], ["Cl", "2b", 0, 0.5, 0.8027], ["Cl", "4d", 0, 0.1219, 0.3254], ["Cl", "4d", 0, 0.2491, 0.8288], ["Cl", "4d", 0, 0.3777, 0.399]], "relaxed_in": "r²SCAN+rVV10", "starting_structure": "a calculated one from the Alexandria database"}, "ground_state": {"method": "r²SCAN+rVV10", "program": "our DFT code", "energy_above_hull_meV_per_atom": 70, "magnetic_order": "none"}, "notes_on_the_results": {"notes": ["The basins leave out 6% of the cell, where the density is under 0.001 electrons per bohr³."]}, "run_times": {"this_property": ["Our DFT code, r²SCAN+rVV10 single point with Bader charges (12 atoms, 147 k-points): 32 s on 4 vCPUs (AMD EPYC)."]}}